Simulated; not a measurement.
{"formula": "Y2IrSb", "space_group": "Amm2", "property": "optical response and colour of a metal", "method": {"name": "r²SCAN", "program": "dft", "known_error": "In our tests on 21 metals, its reflectance near 633 nm missed the measured one by 4 percentage points in the median, but by 19 to 28 in copper, TiN and AuAl₂, and in an earlier test by 38 in VN."}, "notes": ["The spectrum is that of independent particles, without local fields or spin–orbit coupling. The free electrons' damping isn't calculated, but taken as 0.1 eV. The transitions between bands are smeared by 0.1 eV, and their lifetimes, which would smooth peaks and dips, are left out.", "A reflectance is a flat surface's at normal incidence, and the colour is that of its mirror reflection in daylight. They and ε are means over polarisations. The film is free-standing and has that mean ε, and the sunlight is AM1.5G. The sphere is far smaller than the wavelength, and a value for a range is a mean over photon energy.", "The lowest plasmon is taken as the first energy at which ε₁ rises through zero with an ε₂ under 2, or under 5 if that zero is sharp. The strongest peak of energy loss can lie far higher. Over 8 eV ε₁ often grazes zero, so the plasmon can be many eV wide, and another zero could have counted. Its energy hasn't been tested against measurement."], "structure": {"cell": {"a": 4.285, "b": 4.061, "c": 11.156}, "sites": [["Y", "2a", 0, 0, 0], ["Y", "2b", 0.5, 0, 0.291], ["Ir", "2a", 0, 0, 0.747], ["Sb", "2b", 0.5, 0, 0.576]], "relaxed_in": "r²SCAN", "starting_structure": "a calculated one from the Alexandria database"}, "values": {"unscreened_plasma_energy_of_free_electrons_eV": 2.34, "least_unscreened_plasma_energy_over_polarisations_eV": 0.96, "polarisation_of_plasmon_and_onset": "along b", "lowest_plasmon_eV": 14.27, "interband_onset_eV": null, "reflectance_percent": {"450 nm": 54, "550 nm": 50, "633 nm": 47, "650 nm": 48}, "permittivity_at_633_nm": {"ε1": 8.7, "ε2": 18}, "interband_ε2": {"0.5 eV": 29, "0.75 eV": 32, "1 eV": 31, "1.25 eV": 22, "1.5 eV": 15, "2 eV": 17, "3 eV": 13, "5 eV": 9.5}, "colour_CIELAB": {"L*": 76, "a*": -1, "b*": -4, "C*": 4}, "sunlight_absorbed_by_an_opaque_piece_percent": 49, "daylight_through_a_10_nm_film_percent": 21, "width_of_hyperbolic_range_eV": 0.0, "absorption_of_a_small_sphere_in_water_um2_per_um3": {"400 to 700 nm": 14, "700 to 1350 nm": 5.6}, "mean_interband_ε2_from_800_to_2500_nm": 27}, "ground_state": {"method": "r²SCAN", "program": "dft", "energy_above_hull_meV_per_atom": 111, "magnetic_order": "none"}, "notes_on_the_results": {"notes": ["The free electrons' plasma energy is 2.34 eV (2.6 along a, 3.0 along b and 1.0 along c). The plasmon is given for light polarised along b, where the crystal conducts best. That polarisation's ε₁ first rises through zero at 0.45 eV, but with an ε₂ of 47 that is too damped to count as a plasmon. The lowest zero that is sharp, or has little loss, is the plasmon at 14.27 eV.", "Up to 8 eV, the mean ε₂ of the transitions between bands has local peaks of 33 at 0.7 eV, 21 at 2.3 eV and 9.5 at 5.0 eV. For light polarised along b, the ε₂ of the transitions between bands is already over 1 at 0.3 eV, the lowest energy that is looked at, so no onset is given. A clear window, in which it stays under 1 just above the plasmon, is looked for only where the plasmon lies under 5 eV.", "At 633 nm, depending on the polarisation, it reflects 52% along a, 42% along b and 48% along c, a contrast of 10 points.", "Between 0.5 and 5 eV, a small sphere of it in water absorbs with its most prominent peak at 1.52 eV, where its cross-section for each volume is 7.8 μm² per μm³ and ε is −0.48 + 13i for the polarisation that absorbs most. By 5 eV that cross-section has risen further, to 49. The sphere's plasmon needs ε₁ near −3.5 and a small ε₂.", "From 3.15 eV to 4.39 eV, ε₁ is negative for one polarisation and positive for another, and that is the widest of several such stretches. But to count as hyperbolic it has to be larger in size than ε₂ in both, and no such range is 0.05 eV wide. Within that stretch it comes nearest at 3.68 eV, where ε is −1.2 + 9.6i along a, 0.89 + 7.9i along b and −0.58 + 8.9i along c."]}, "run_times": {"this_property": ["r²SCAN single point with independent-particle optics (4 atoms, 648 k-points, 324-point k-mesh for the optics, 71 bands, k·p interpolation between the k-points): 62 s on 4 vCPUs (Intel Xeon)."]}}